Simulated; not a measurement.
{"formula": "CsGeBr3", "space_group": "R3m", "property": "relaxed structure and ground state", "method": {"name": "r²SCAN", "program": "ABINIT 10.8.3", "in_general": "The crystal is relaxed with density functional theory in ABINIT, a plane-wave PAW code, using r²SCAN, a meta-GGA functional, with spin. DFT starts from a learned potential's guess (PET-MAD or PET-OMat) where that lies near the starting structure, and from the starting structure too where the guess goes far. A few collinear magnetic orders are tried wherever a moment survives, and the relaxation keeps the starting symmetry unless such an order lowers it. All this is at 0 K, for perfectly ordered crystals, without zero-point energy, spin–orbit coupling, a Hubbard U or long-range dispersion forces. ABINIT's PAW files are the JTH set, which was made with PBE."}, "structure": {"cell": {"a": 7.944, "c": 10.102}, "sites": [["Cs", "3a", 0, 0, 0], ["Ge", "3a", 0, 0, 0.475], ["Br", "9b", 0.1583, 0.8417, 0.3457]], "relaxed_in": "r²SCAN", "starting_structure": "a calculated one from the Materials Project", "before_relaxation": {"space_group": "R3m", "cell": {"a": 7.939, "c": 10.005}, "sites": [["Cs", "3a", 0, 0, 0], ["Ge", "3a", 0, 0, 0.4758], ["Br", "9b", 0.1589, 0.8411, 0.3452]]}}, "values": {"volume_Å3_per_atom": 36.81, "density_g_per_cm3": 4.02, "formation_energy_eV_per_atom": -1.242, "band_gap_eV": 1.57, "least_direct_gap_eV": 1.57, "magnetic_order": "none"}, "notes_on_the_results": {"notes": ["Relaxed CsGeBr₃: space group R3m, 5 atoms in the primitive cell, 36.81 Å³ per atom, 4.02 g/cm³", "Neighbours: Cs has 12 Br (6 at 3.98, 3 at 4.04 and 3 at 4.12 Å) [CsBr₁₂ cuboctahedron]. Ge has 6 Br (3 at 2.54 and 3 at 3.17 Å) [GeBr₃ trigonal pyramid]. Br has 2 Ge at 2.54 and 3.17 Å (170° apart) and 4 Cs (2 at 3.98, 1 at 4.04 and 1 at 4.12 Å).", "Formation energy: −1.242 eV per atom, from bcc Cs (space group Im-3m), Ge (space group Fd-3m) and solid Br₂ (space group Cmce).", "Magnetism: no moments survive from a start with parallel spins.", "Band gap (r²SCAN): 1.57 eV, direct, at the zone-boundary point k = (0, 0, 1.5). Here k is in the reciprocal axes of the conventional cell."]}, "run_times": {"this_calculation": ["ABINIT, r²SCAN single point (5 atoms, 32 k-points, spin-polarised, light settings): 64 s on 16 vCPUs (AMD EPYC).", "The learned potential PET-OMat, finite-difference Hessian to precondition DFT's relaxation, 2 runs (5 atoms): 9 to 14 s each on 4 vCPUs (AMD EPYC).", "ABINIT, r²SCAN relaxation, 2 runs (5 atoms): 2.4 min (108 k-points, 3 steps) and 2.9 min (32 k-points, 4 steps) on 16 vCPUs (AMD EPYC).", "ABINIT, r²SCAN single point with band energies (5 atoms, 54 k-points, bands at 68 k-points): 1.7 min on 16 vCPUs (AMD EPYC).", "Together these used 2.2 vCPU-hours."]}}